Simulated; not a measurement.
{"formula": "EuZnSn", "space_group": "Pnma", "property": "magnetic ordering temperature, exchange couplings and magnons", "method": {"name": "r²SCAN+U (U = 5.4 eV on Eu) linear response, with a classical Monte Carlo", "program": "The DFT code and UppASD 6.0.2"}, "notes": ["These values belong to the calculated collinear order, which may well not be the real one, and another order would have others.", "The spins are turned slightly, with all the electrons free to relax, and the energy is mapped on E = −Σ J e·e over pairs of unit vectors, so a positive J favours parallel spins.", "The model leaves out anisotropy, which can hold a collinear order against a small gain.", "The Curie–Weiss temperature is much rougher than an ordering temperature, and can have the wrong sign where couplings compete.", "A coupling's neighbours are the number of such pairs that an atom of its first site has, on average.", "The values leave out spin–orbit coupling.", "The remaining notes are on the crystal's structure and ground state.", "A real form can lie above another if it is made at high pressure or temperature. DFT can also misrank two forms, as r²SCAN puts rutile above anatase, and hcp Co above bcc.", "r²SCAN puts Eu's filled 4f levels too high, which narrows the gap of a compound of divalent Eu or closes it, and its volume can be 5% too small.", "r²SCAN can choose the wrong magnetic order in a metal."], "caution": "Some of these results are doubtful; see the notes after them.", "structure": {"cell": {"a": 7.793, "b": 4.737, "c": 8.072}, "sites": [["Eu", "4c", 0.0031, 0.25, 0.2136], ["Zn", "4c", 0.3203, 0.25, 0.9168], ["Sn", "4c", 0.2113, 0.25, 0.5904]], "relaxed_in": "r²SCAN", "starting_structure": "a calculated one from the Materials Project"}, "values": {"curie_temperature_K": null, "mean_field_temperature_K": null, "curie_weiss_temperature_K": 24, "model_keeps_the_order": false, "magnon_bandwidth_meV": null, "mean_spins_with_what_they_induce_μB": {"Eu": 7.07}, "chief_couplings": [{"pair": "Eu–Eu", "distance_Å": 3.94, "neighbours": 2, "J_meV": 1.94}, {"pair": "Eu–Eu", "distance_Å": 4.18, "neighbours": 2, "J_meV": 1.38}, {"pair": "Eu–Eu", "distance_Å": 5.19, "neighbours": 2, "J_meV": 0.3}, {"pair": "Eu–Eu", "distance_Å": 6.06, "neighbours": 4, "J_meV": 0.9}, {"pair": "Eu–Eu", "distance_Å": 6.12, "neighbours": 4, "J_meV": 0.18}, {"pair": "Eu–Eu", "distance_Å": 6.16, "neighbours": 4, "J_meV": 0.36}, {"pair": "Eu–Eu", "distance_Å": 11.06, "neighbours": 2, "J_meV": -0.55}]}, "measured": ["The measured magnetic order is antiferromagnetic, by magnetic susceptibility, at low temperature (Ernet et al., Journal of Materials Chemistry, 1997).", "The measured Néel temperature is 20.5 K, though Mössbauer spectra show some order from 26.5 K, by magnetic susceptibility (Ernet et al., Journal of Materials Chemistry, 1997).", "A real order can be non-collinear, or repeat over a longer distance than any of the few arrangements that are calculated."], "ground_state": {"method": "r²SCAN", "program": "dft", "energy_above_hull_meV_per_atom": 8, "magnetic_order": "ferromagnetic"}, "notes_on_the_results": {"notes": ["Europium's couplings are weak, so they can be sensitive to the PAW data, to the U, and to the orbitals on which that acts, which here are orthogonalised pseudo-atomic ones.", "In this calculation it is a metal.", "All of one atom's couplings add up to: Eu +6.14 meV. The model fades them out between 12 and 24 Å, and each sum is of the faded ones, though the chief couplings are given whole. Couplings that aren't listed change these sums markedly.", "Cooled in UppASD, the model ends in a spiral with a period of about 23 Å, 2.5 meV per spin below this order. That gain is 45.0% of the cooled state's energy. In that state the Eu–Eu pairs at 3.94 Å that are parallel in this order have a mean cosine of +0.50, and the Eu–Eu pairs at 9.12 Å that are parallel in this order have a mean cosine of −0.50.", "In a classical Monte Carlo (UppASD) the cooled state orders at 30 K, against 43 K in mean field. Since that state isn't the collinear order that was calculated, neither of its temperatures is given as a value. Couplings from small turns may not hold so far from the calculated order, so they suggest only that turning some spins would lower it.", "The response is on a k-mesh of 378 points, with a smearing of 0.1 eV.", "A metal's distant couplings converge slowly. In our test on 142 metals of up to 16 atoms, by the force theorem, a k-mesh 1.5 times as fine, with the couplings faded out by 36 Å, changed the mean-field temperature by a median 1%. It changed those stiffnesses and magnon speeds that we would give as values by a median 3%, and one in ten by over 14%, and it reversed the order's stability against small turns in 9 of the metals.", "The remaining notes are on the crystal's structure and ground state.", "The crystal lies 8 meV per atom above another structure of this formula, one built by analogy with a form of CaZnSn, in space group P6_3mc."]}, "run_times": {"this_property": ["r²SCAN+U single point (12 atoms, 54 k-points, spin-polarised, light settings): 18 s on 4 vCPUs (AMD EPYC).", "r²SCAN+U single point with exchange couplings (12 atoms, 378 k-points, spin-polarised): 14 min on 16 vCPUs (Intel Xeon).", "UppASD, classical Heisenberg Monte Carlo temperature scan with the model's ground state (4 spins and 1,552 couplings per cell, supercells of some thousands of spins): 8.4 min on 2 vCPUs (AMD EPYC).", "Together these used 4.0 vCPU-hours."]}}